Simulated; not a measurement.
{"formula": "C13H14O2S2", "space_group": "P-1", "property": "band gap", "method": {"name": "HSE06, without phonons or spin–orbit coupling, but for the values that name the coupling", "program": "dft", "known_error": ""}, "notes": ["Coordinates of k are in the reciprocal axes of the conventional cell."], "structure": {"cell": {"a": 7.736, "b": 8.776, "c": 9.641, "alpha": 77.93, "beta": 70.46, "gamma": 84.05}, "sites": [["C", "2i", 0.0003, 0.303, 0.1064], ["C", "2i", 0.0613, 0.198, 0.0088], ["C", "2i", 0.097, 0.3155, 0.2015], ["C", "2i", 0.1406, 0.0984, 0.6061], ["C", "2i", 0.178, 0.2698, 0.5668], ["C", "2i", 0.2187, 0.104, 0.0065], ["C", "2i", 0.2547, 0.2215, 0.2002], ["C", "2i", 0.2904, 0.3343, 0.4148], ["C", "2i", 0.314, 0.1153, 0.1024], ["C", "2i", 0.32, 0.6808, 0.1137], ["C", "2i", 0.3381, 0.4872, 0.3714], ["C", "2i", 0.3597, 0.228, 0.3022], ["C", "2i", 0.4013, 0.7888, 0.3926], ["H", "2i", -0.011, 0.1899, 0.9322], ["H", "2i", 0.0197, 0.0756, 0.7051], ["H", "2i", 0.0492, 0.3978, 0.2769], ["H", "2i", 0.1221, 0.6237, 0.8915], ["H", "2i", 0.1213, 0.0566, 0.5134], ["H", "2i", 0.186, 0.6299, 0.151], ["H", "2i", 0.2579, 0.0314, 0.6307], ["H", "2i", 0.2655, 0.0228, 0.9294], ["H", "2i", 0.3084, 0.7911, 0.1513], ["H", "2i", 0.3773, 0.6994, -0.008], ["H", "2i", 0.3213, 0.8721, 0.3356], ["H", "2i", 0.4363, 0.0436, 0.1038], ["H", "2i", 0.426, 0.8396, 0.478], ["H", "2i", 0.4685, 0.2412, 0.6873], ["O", "2i", 0.114, 0.3541, 0.6608], ["O", "2i", 0.4945, 0.1414, 0.303], ["S", "2i", 0.2743, 0.6169, 0.495], ["S", "2i", 0.4771, 0.544, 0.1831]], "relaxed_in": "r²SCAN+rVV10", "starting_structure": "a measured one from the Crystallography Open Database"}, "values": {"band_gap_eV": 3.32, "gap_type": "direct", "valence_top_at": "zone-boundary point k = (0.5, 0, 0)", "conduction_bottom_at": "zone-boundary point k = (0.5, 0, 0)", "least_direct_gap_eV": 3.32, "band_gap_with_spin_orbit_eV": 3.32}, "ground_state": {"method": "r²SCAN+rVV10", "program": "dft", "energy_above_hull_meV_per_atom": 188, "band_gap_eV": 2.53, "magnetic_order": "none"}, "notes_on_the_results": {"notes": ["The conduction bands are as low at a point near k = (0.53, −0.14, 0.16), to within 0.01 eV.", "Spin–orbit coupling doesn't change the gap in r²SCAN on this structure, and so is taken not to change HSE06's.", "The remaining notes are on the crystal's structure and ground state.", "Its volume ends 5% smaller than in the measured structure from which it began. The calculation leaves out thermal and zero-point expansion."]}, "run_times": {"this_property": ["HSE06 single point with band energies (62 atoms, 18 k-points, bands at 7 k-points): 53 s on 32 vCPUs (Intel Xeon).", "r²SCAN single point, 2 runs (62 atoms): 11 s (18 k-points) and 41 s (75 k-points) on 16 vCPUs (Intel Xeon).", "r²SCAN single point with band energies, 3 runs (62 atoms, 18 k-points): from 6 s (bands at 15 k-points) to 41 s (bands at 78 k-points) on 16 vCPUs, summing to 56 s.", "r²SCAN+SOC single point with band energies (62 atoms, 18 k-points, with a search for the band edges over many further k-points): 54 s on 16 vCPUs (Intel Xeon).", "Together these used 71 vCPU-minutes.", "Of these, the runs added for a study of the band edges with spin–orbit coupling (methods run: r²SCAN, r²SCAN+SOC) used 43 vCPU-minutes.", "A calculation may also rest on runs that weren't added for it."]}}